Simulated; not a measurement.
{"formula": "Sr8P5Se", "space_group": "I-4", "property": "relaxed structure and formation energy", "method": {"name": "r²SCAN+rVV10", "program": "dft", "known_error": "On compounds with a large volume per atom in our tests, it missed measured formation enthalpies by 0.06 eV per atom and volumes by 1.7% on average. Its competing phases and elements may have used one too. Put on one zero, their energies agreed within 0.13 meV per atom in nine of ten, but about one magnetic run in fifty ended in another state."}, "notes": ["A learned potential took the relaxation's first steps, and DFT finished it. No distortion of lower symmetry was looked for, except any that an order of spins or orbitals brings, so the crystal may be unstable against one.", "The hull is built from a list of measured and predicted phases of these elements, in the same method. Most of those were relaxed by a learned potential and then loosely by DFT, which in a few left the potential's cell as it was.", "The states at the Fermi level are averaged over about 0.1 eV.", "A label such as Sr1 counts that element's sites, in the structure's order.", "Our list of phases has no other structure of this formula, so none was compared."], "structure": {"cell": {"a": 9.247, "c": 9.216}, "sites": [["Sr", "8g", 0.069, 0.3165, 0.9396], ["Sr", "8g", 0.07, 0.1767, 0.307], ["P", "2a", 0, 0, 0], ["P", "8g", 0.1277, 0.2496, 0.6231], ["Se", "2c", 0, 0.5, 0.25]], "relaxed_in": "r²SCAN+rVV10", "before_relaxation": {"source": "a guess, made by putting other elements into another crystal's structure, and relaxing or resizing it with learned potentials", "space_group": "I-4", "cell": {"a": 9.279, "c": 9.275}, "sites": [["Sr", "8g", 0.0675, 0.3134, 0.9366], ["Sr", "8g", 0.0689, 0.1768, 0.3089], ["P", "2a", 0, 0, 0], ["P", "8g", 0.1279, 0.2493, 0.6225], ["Se", "2c", 0, 0.5, 0.25]]}}, "values": {"formation_energy_eV_per_atom": -1.432, "energy_above_hull_meV_per_atom": 9, "cohesive_energy_eV_per_atom": 4.0, "band_gap_eV": 0.0, "states_at_fermi_level_per_eV_per_atom": 0.59, "unenhanced_sommerfeld_coefficient_mJ_per_K2_per_mol_of_atoms": 1.4, "density_g_per_cm3": 3.94, "volume_Å3_per_atom": 28.14, "magnetic_order": "none", "dimensions_of_bonding": 3, "is_polar": false, "nearest_neighbours_Å": {"Sr–P": 3.03, "Sr–Se": 3.1}, "neighbours": {"Sr1": "5 P at 3.03 to 3.38 Å and 1 Se at 3.39 Å [SrP₅Se octahedron, uneven bonds, angles 79 to 108°]", "Sr2": "5 P at 3.04 to 3.34 Å and 1 Se at 3.10 Å [SrP₅Se octahedron, angles 80 to 108°]", "P1": "8 Sr (4 at 3.05 and 4 at 3.33 Å)", "P2": "8 Sr at 3.03 to 3.38 Å", "Se": "8 Sr (4 at 3.10 and 4 at 3.39 Å)"}, "shortest_distances_of_other_pairs_Å": {"Sr–Sr": 3.52}, "lowest_mixture_of_other_formulas": [{"formula": "Sr3P2", "space_group": "I-42d", "share_of_atoms": 0.536, "formation_energy_eV_per_atom": -1.271, "structure_is_from": "the Materials Project"}, {"formula": "Sr5P4", "space_group": "Cmce", "share_of_atoms": 0.321, "formation_energy_eV_per_atom": -1.302, "structure_is_by_analogy": true}, {"formula": "SrSe", "space_group": "Fm-3m", "share_of_atoms": 0.143, "formation_energy_eV_per_atom": -2.388, "structure_is_from": "the Materials Project"}], "energy_above_that_mixture_meV_per_atom": 9}, "notes_on_the_results": {"notes": ["Through its 5 P and 1 Se, each Sr shares faces with 5 Sr, edges with 6 Sr, and corners with 15 Sr (Sr–P/Se–Sr 130 to 162°).", "The formation energy is relative to fcc Sr (ferromagnetic in r²SCAN+rVV10, unlike the real metal; the moments lower that metal by about 8 meV per Sr atom), black P (measured enthalpies usually start from red P or else from white P, which lies higher) and trigonal Se.", "The relaxed crystal is itself among the listed phases, one built by analogy with a form of Sr₈As₅Se.", "No moments survive from a start with parallel spins. The first, coarse run had moments, which died in the relaxation.", "Its Fermi level lies about 0.3 eV below a gap of about 2.0 eV, with 1 hole between them for every 14 atoms."]}, "run_times": {"relaxation_and_ground_state": ["The learned potential PET-MAD, first guess at the structure, which DFT may not use (14 atoms): 14 s on 4 vCPUs (AMD EPYC).", "r²SCAN+rVV10 single point, 2 runs (14 atoms): 16 s (3×3×3 k-mesh, spin-polarised) and 18 s (96 k-points, light settings) on 4 vCPUs (AMD EPYC).", "r²SCAN+rVV10 single point, 2 runs (14 atoms): 10 s (96 k-points, spin-polarised, light settings) and 19 s (256 k-points) on 16 vCPUs (AMD EPYC).", "r²SCAN+rVV10 relaxation, 2 runs (14 atoms, 96 k-points, spin-polarised, 4 steps): 20 to 27 s each on 16 vCPUs (AMD EPYC).", "r²SCAN+rVV10 single point with band energies (14 atoms, 108 k-points, bands at 89 k-points): 23 s on 16 vCPUs (AMD EPYC).", "Together these used 30 vCPU-minutes."]}}